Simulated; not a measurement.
{"property": "hyperfine couplings of a paramagnetic defect, as ESR and ENDOR would see them", "host": "rutile SnO₂", "formula": "SnO2", "defect": "Ti on a site of Sn", "symbol": "Ti_Sn", "charge": 1, "spin_S": "1/2", "method": "Every coupling is calculated by DFT, and not measured, in the plane-wave PAW program VASP 6.6.1 (a patched build), with the tensors as in Szász, Hornos, Marsman and Gali (Phys. Rev. B 88, 075202). Each is under its method's name: the screened hybrid HSE06; DD-PBE0, an unscreened hybrid with a share of 1/ε∞ = 0.243 of exact exchange (with ε∞ from r²SCAN in our DFT code); the meta-GGA r²SCAN; or the GGA PBEsol. With less exact exchange a trapped carrier tends to spread further. The cell has 120 sites, on r²SCAN's lattice from our DFT code, with the Γ point alone, a cutoff of 400 eV and the PAW files O, Sn_d_GW and Ti_sv. The starting structure and the spin came from an earlier search over sites, shapes and spins, in r²SCAN and HSE06 in our DFT code. HSE06 relaxed it at that spin, aiming at forces under 0.05 eV/Å. Each method was then made self-consistent at that one structure and spin, from HSE06's orbitals. The contact term includes VASP's perturbative term for the core's polarisation at O and Ti, which VASP finds with a GGA's potential in every method. It leaves out the frozen core's polarisation at Sn. The calculation is scalar-relativistic, with no spin–orbit coupling, and so has no g shift and no orbital term. It has no vibrations either. Nuclear spins, moments and abundances are from EasySpin's table, after Stone (IAEA INDC(NDS)-0658 and 0650).", "lab_check": "For nuclei other than transition-metal guests' own, the method passed its check against 73 measured couplings of 45 centres: HSE06's median error in a coupling's size was 7%, with 65 within 30%. DD-PBE0's was 7%, r²SCAN's 10% and PBEsol's 19%. HSE06's median error in 16 measured quadrupole couplings' sizes was 8%, and 58 of 71 centres had the point group of their source's model. Signs weren't checked, and many of the measured values were read from abstracts or from others' tables. Another 8 measured centres have no finished calculation.", "known_error": "In tests in HSE06 on a few centres, the largest coupling of the atom with the most spin changed by up to 7% in a cell twice as large (5 centres, in SiC, AlN, Si₃N₄ and HfO₂), by up to 3% with a higher cutoff and finer grids (9 centres), and by under 1% when relaxed further (10). In the first two of those tests, weaker couplings changed by up to 11% and 6%. All of those were at the Γ point. For five more centres in smaller cells of InGaZnO₄, In₂O₃ and ZnO, three of them at a mean-value point, the higher cutoff and finer grids changed none by over 4%. In narrower gaps the spin reaches further, and the errors are larger: for Se⁺ in Si, in PBEsol, 512 sites on a mesh changed the nearest Si's coupling by about 20%, and a weaker one by over a factor of two. Each PAW file was tested on a few small radicals or free ions, against all-electron X2C in PySCF in the same functional, with the coupling's operator by our own code. Each isotope below has VASP's error in a for the worst test with s-like spin, and for the worst with pure p or d spin, whose a comes from polarisation alone, where there was such a test. Those errors are percentages of the all-electron HSE06 value, and a positive one lies on the side away from zero. With p or d spin, much of r²SCAN's and PBEsol's difference from HSE06 in a is this error in the core's treatment, so b and the atoms' spins compare the functionals more fairly. The field gradients weren't tested in that way. Quadrupole couplings of B, Zn, Ga, Ge and In may be somewhat off. Searching 47 defects again, with three times the random moves, found a state that was over 0.1 eV lower at 5 of their 154 stable charges (3%), all in oxides.", "definitions": "Couplings are for H = S·A·I, with the state's whole spin S, and include the sign of the isotope's magnetic moment. The isotropic part a is the contact term. The axial part b is half of the dipolar principal value of largest size, so an axial tensor has a + 2b along its axis and a − b across it. At g = 2, 28.0 MHz splits a line by 1 mT. Vzz is the electric field gradient's principal value of largest size, and η is |Vxx − Vyy|/|Vzz|. In the methods other than HSE06, b and Vzz are from the principal values whose axes lie nearest to HSE06's. An atom's spin is the net spin, in electrons, of all the space that is nearer to it than to any other atom, so a vacancy's is shared among its neighbours. The parts by angular momentum are those within its PAW sphere, which misses much of a diffuse orbital and can take in some of a neighbour's. Places are in Å from the defect's middle. They and the axes are in the Cartesian frame of the primitive cell below. A small v is a vacancy.", "structure_in_HSE06": {"in_words": "One Ti lies on a 6-fold site of Sn, with 6 O at 1.85 to 2.21 Å.", "atoms_as_element_x_y_z_spin": ["Ti 0.00 0.00 0.00 -0.02", "O -1.31 -1.30 0.00 0.00", "O -0.74 1.04 1.49 0.02", "O -0.74 1.04 -1.49 0.02", "O 1.05 -0.74 -1.49 0.02", "O 1.05 -0.74 1.49 0.02", "O 1.57 1.56 0.00 0.89"]}, "spin_on_all_atoms_by_element": {"HSE06": {"O": 1.04, "Sn": -0.02, "Ti": -0.02}, "DD-PBE0": {"O": 1.04, "Sn": -0.02, "Ti": -0.02}, "r²SCAN": {"O": 1.05, "Sn": -0.03, "Ti": -0.02}, "PBEsol": {"O": 1.05, "Sn": -0.03, "Ti": -0.02}}, "isotopes": {"⁴⁷Ti": {"I": "5/2", "γ/2π_MHz/T": -2.404, "Q_barn": 0.302, "natural_abundance_percent": 7.44, "tests_on_radicals": {"with pure d spin": {"all_electron_a_in_HSE06_MHz": 54.8, "VASP's_error_percent": {"HSE06": 21, "r²SCAN": -7}}, "with s-like spin": {"all_electron_a_in_HSE06_MHz": -40.1, "VASP's_error_percent": {"HSE06": -18, "r²SCAN": 28, "PBEsol": -20}}, "VASP's_error_in_b_in_HSE06_percent": 6}}, "¹⁷O": {"I": "5/2", "γ/2π_MHz/T": -5.774, "Q_barn": -0.0256, "natural_abundance_percent": 0.038, "tests_on_radicals": {"with s-like spin": {"all_electron_a_in_HSE06_MHz": -275, "VASP's_error_percent": {"HSE06": 3, "r²SCAN": 15, "PBEsol": 6}}, "with pure p spin": {"all_electron_a_in_HSE06_MHz": -58.8, "VASP's_error_percent": {"HSE06": 5, "r²SCAN": 69, "PBEsol": 19}}, "VASP's_error_in_b_in_HSE06_percent": 2}}, "¹¹⁹Sn": {"I": "1/2", "γ/2π_MHz/T": -15.966, "natural_abundance_percent": 8.59, "tests_on_radicals": {"with s-like spin": {"all_electron_a_in_HSE06_MHz": -4108, "VASP's_error_percent": {"HSE06": -2, "r²SCAN": -3, "PBEsol": 4}}, "with pure p spin": {"all_electron_a_in_HSE06_MHz": -1134, "VASP's_error_percent": {"HSE06": -9, "r²SCAN": -22, "PBEsol": 8}}, "VASP's_error_in_b_in_HSE06_percent": 0}}}, "about_the_shells": "No symmetry was imposed on the runs. The approximate point group has those of the crystal's operations that keep the nearby atoms within 0.07 Å (0.2 Å in a flexible network, if its bonds match), and the main spins and their couplings within 15%, in HSE06 or on a mesh if one was run. Spins and tensors are averaged over it, since the supercell and its k-point often have less symmetry than the defect. Where they split like nuclei by more than that, the group found is too low. A shell is the nuclei of one element that lie about as far from the defect's middle and whose principal values match within about 5% of the largest, by symmetry or by chance. Its values are their mean, and its place, neighbours and axis are those of one of them. Only the defect's own atoms, those with the most spin and the most strongly coupled are given, and none that lies nearly as close to the defect's image in the next cell. The values are for one frozen structure, whose spin can be gathered on fewer atoms than ESR finds. A real centre that hops or tunnels between like distortions shows their average, and one on another of the host's sites may differ.", "approximate_point_group": "C2v", "shells": [{"nucleus": "⁴⁷Ti", "count": 1, "role": "the defect's own", "place_Å": "0.00 0.00 0.00", "from_the_nearest_atom_with_the_most_spin_Å": 2.21, "neighbours": "6 O at 1.85 to 2.21 Å", "spin_on_each_atom": {"HSE06": -0.02, "DD-PBE0": -0.02, "r²SCAN": -0.023, "PBEsol": -0.017}, "spin_in_its_sphere_in_HSE06": {"s": -0.001, "p": -0.002, "d": -0.017}, "isotropic_a_MHz": {"HSE06": 2.34, "DD-PBE0": 2.31, "r²SCAN": 2.96, "PBEsol": 1.31}, "core's_part_of_a_in_HSE06_MHz": -0.92, "axial_b_MHz": {"HSE06": -0.12, "DD-PBE0": -0.11, "r²SCAN": -0.15, "PBEsol": -0.09}, "principal_values_in_HSE06_MHz": [2.56, 2.35, 2.11], "quadrupole_coupling_eQVzz/h_MHz": {"HSE06": -23.4, "DD-PBE0": -23.4, "r²SCAN": -20.6, "PBEsol": -16.9}, "η_in_HSE06": 0.18}, {"nucleus": "¹⁷O", "count": 1, "role": "the one with the most spin in HSE06", "place_Å": "1.57 1.56 0.00", "neighbours": "2 Sn at 2.20 Å and 1 Ti at 2.21 Å", "spin_on_each_atom": {"HSE06": 0.889, "DD-PBE0": 0.887, "r²SCAN": 0.684, "PBEsol": 0.442}, "spin_in_its_sphere_in_HSE06": {"s": 0.013, "p": 0.709}, "isotropic_a_MHz": {"HSE06": -51.9, "DD-PBE0": -51.2, "r²SCAN": -80.4, "PBEsol": -16.3}, "core's_part_of_a_in_HSE06_MHz": 113, "axial_b_MHz": {"HSE06": -130, "DD-PBE0": -130, "r²SCAN": -101, "PBEsol": -62.7}, "principal_values_in_HSE06_MHz": [-312, 78.6, 77.5], "axis_of_b_in_HSE06": "0.71 -0.71 0.00", "quadrupole_coupling_eQVzz/h_MHz": {"HSE06": -13.2, "DD-PBE0": -13.2, "r²SCAN": -8.68, "PBEsol": -2.74}, "η_in_HSE06": 0.01}, {"nucleus": "¹¹⁹Sn", "count": 2, "place_Å": "2.60 2.59 -1.65", "from_the_nearest_atom_with_the_most_spin_Å": 2.2, "neighbours": "6 O at 2.02 to 2.20 Å", "spin_on_each_atom": {"HSE06": -0.006, "DD-PBE0": -0.006, "r²SCAN": -0.007, "PBEsol": -0.005}, "spin_in_its_sphere_in_HSE06": {"s": -0.003, "p": -0.006, "d": -0.003, "f": 0.001}, "isotropic_a_MHz": {"HSE06": 109, "DD-PBE0": 109, "r²SCAN": 127, "PBEsol": 137}, "axial_b_MHz": {"HSE06": 5.99, "DD-PBE0": 5.92, "r²SCAN": 5.57, "PBEsol": 3.72}, "principal_values_in_HSE06_MHz": [121, 106, 100], "axis_of_b_in_HSE06": "-0.53 -0.53 0.66"}, {"nucleus": "¹¹⁹Sn", "count": 2, "place_Å": "0.16 0.16 3.16", "from_the_nearest_atom_with_the_most_spin_Å": 3.73, "neighbours": "6 O at 2.06 to 2.09 Å", "spin_on_each_atom": {"HSE06": 0.0, "DD-PBE0": 0.0, "r²SCAN": -0.001, "PBEsol": -0.001}, "isotropic_a_MHz": {"HSE06": 15.6, "DD-PBE0": 15.4, "r²SCAN": 25.9, "PBEsol": 27.2}, "axial_b_MHz": {"HSE06": -0.42, "DD-PBE0": -0.42, "r²SCAN": -0.39, "PBEsol": -0.28}, "principal_values_in_HSE06_MHz": [16.1, 15.9, 14.7], "axis_of_b_in_HSE06": "-0.47 -0.47 0.75"}, {"nucleus": "¹¹⁹Sn", "count": 4, "place_Å": "0.15 4.90 3.20", "from_the_nearest_atom_with_the_most_spin_Å": 4.83, "neighbours": "6 O at 2.05 to 2.09 Å", "spin_on_each_atom": {"HSE06": 0.0, "DD-PBE0": 0.0, "r²SCAN": 0.0, "PBEsol": -0.001}, "isotropic_a_MHz": {"HSE06": 13.5, "DD-PBE0": 13.3, "r²SCAN": 22.7, "PBEsol": 23.0}, "axial_b_MHz": {"HSE06": -0.68, "DD-PBE0": -0.69, "r²SCAN": -0.43, "PBEsol": -0.21}, "principal_values_in_HSE06_MHz": [14.3, 14.2, 12.2], "axis_of_b_in_HSE06": "-0.44 0.59 0.68"}, {"nucleus": "¹¹⁹Sn", "count": 1, "place_Å": "4.93 4.93 0.00", "from_the_nearest_atom_with_the_most_spin_Å": 4.76, "neighbours": "6 O at 2.05 to 2.10 Å", "spin_on_each_atom": {"HSE06": 0.0, "DD-PBE0": 0.0, "r²SCAN": -0.001, "PBEsol": -0.001}, "isotropic_a_MHz": {"HSE06": 10.7, "DD-PBE0": 10.7, "r²SCAN": 18.6, "PBEsol": 27.0}, "axial_b_MHz": {"HSE06": 0.4, "DD-PBE0": 0.4, "r²SCAN": 0.47, "PBEsol": 0.41}, "principal_values_in_HSE06_MHz": [11.5, 10.3, 10.3], "axis_of_b_in_HSE06": "0.71 0.71 0.00"}, {"nucleus": "¹⁷O", "count": 4, "place_Å": "1.05 -0.74 1.49", "from_the_nearest_atom_with_the_most_spin_Å": 2.79, "neighbours": "1 Ti at 1.97 Å and 2 Sn at 2.09 Å", "spin_on_each_atom": {"HSE06": 0.022, "DD-PBE0": 0.022, "r²SCAN": 0.037, "PBEsol": 0.037}, "spin_in_its_sphere_in_HSE06": {"s": 0.001, "p": 0.021}, "isotropic_a_MHz": {"HSE06": -3.2, "DD-PBE0": -3.14, "r²SCAN": -4.96, "PBEsol": -1.91}, "core's_part_of_a_in_HSE06_MHz": 3.31, "axial_b_MHz": {"HSE06": -4.13, "DD-PBE0": -4.16, "r²SCAN": -6.26, "PBEsol": -5.84}, "principal_values_in_HSE06_MHz": [-11.5, 0.98, 0.87], "axis_of_b_in_HSE06": "0.45 0.78 -0.43", "quadrupole_coupling_eQVzz/h_MHz": {"HSE06": 4.42, "DD-PBE0": 4.39, "r²SCAN": 3.96, "PBEsol": 4.02}, "η_in_HSE06": 0.39}, {"nucleus": "¹¹⁹Sn", "count": 4, "place_Å": "2.54 -2.21 1.59", "from_the_nearest_atom_with_the_most_spin_Å": 4.2, "neighbours": "6 O at 2.06 to 2.09 Å", "spin_on_each_atom": {"HSE06": 0.0, "DD-PBE0": 0.0, "r²SCAN": -0.001, "PBEsol": -0.001}, "isotropic_a_MHz": {"HSE06": 7.92, "DD-PBE0": 7.9, "r²SCAN": 15.7, "PBEsol": 18.8}, "axial_b_MHz": {"HSE06": -0.36, "DD-PBE0": -0.36, "r²SCAN": -0.36, "PBEsol": -0.26}, "principal_values_in_HSE06_MHz": [8.42, 8.14, 7.19], "axis_of_b_in_HSE06": "0.03 0.86 -0.51"}], "agreement_between_methods": {"about": "Each is against HSE06. The overlap is 1 − Σ|s − s′|/Σ(|s| + |s′|) over all atoms, and is 1 where their spins are the same. The counts and the mean are over the shells above that have a principal value of 5 MHz or more in HSE06, and the mean is of the changes' sizes, in the principal value whose axis lies nearest to that of HSE06's largest. DD-PBE0 has nearly HSE06's share of exact exchange in this host, so their agreement is little test.", "DD-PBE0": {"overlap_of_the_atoms'_spins": 1.0, "shells_with_the_same_sign_of_a": "7 of 7", "same_strongest_shell": true, "mean_change_in_the_largest_principal_value_percent": 0}, "r²SCAN": {"overlap_of_the_atoms'_spins": 0.8, "shells_with_the_same_sign_of_a": "7 of 7", "same_strongest_shell": true, "mean_change_in_the_largest_principal_value_percent": 52}, "PBEsol": {"overlap_of_the_atoms'_spins": 0.58, "shells_with_the_same_sign_of_a": "7 of 7", "same_strongest_shell": false, "mean_change_in_the_largest_principal_value_percent": 71}}, "host_crystal": {"space_group": "P4_2/mnm", "primitive_cell_Å": ["0.0000 0.0000 3.2007", "4.7596 0.0000 0.0000", "0.0000 4.7596 0.0000"], "supercell_matrix": [[-2, 2, -1], [2, -1, -2], [-2, -2, 1]], "nearest_image_Å": 12.4}, "run_times": ["a rough start in PBEsol or PBEsol+U, an HSE06 relaxation, and the couplings in HSE06 and then in the three other methods, in VASP (120 atoms): 4,681 s on 16 vCPUs (AMD EPYC)."]}